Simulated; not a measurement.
{"formula": "Co2P5O15", "space_group": "P2/c", "property": "a calculation that gave no result", "of": {"calculation": "the phonons' Boltzmann equation", "settings": {"functional": "r2SCAN+U", "temperature": 300, "grain": 100}}, "method": {"name": "the phonons' Boltzmann equation, for the crystal as relaxed in r²SCAN+U (U = 2.3 eV on Co)", "program": "dft"}, "notes": ["The remaining notes are on the crystal's structure and ground state.", "r²SCAN+U can choose the wrong magnetic order, or give one to a crystal that really has none."], "caution": "Some of these results are doubtful; see the notes after them.", "structure": {"cell": {"a": 5.236, "b": 7.953, "c": 13.302, "beta": 106.39}, "sites": [["Co", "4g", 0.0764, 0.21, 0.4727], ["P", "2e", 0, 0.4267, 0.25], ["P", "4g", 0.3554, 0.3242, 0.8916], ["P", "4g", 0.5097, 0.018, 0.3593], ["O", "2f", 0.5, 0.099, 0.25], ["O", "4g", 0.0669, 0.3351, 0.1633], ["O", "4g", 0.1607, 0.3022, 0.9531], ["O", "4g", 0.2001, 0.0099, 0.5838], ["O", "4g", 0.2468, 0.4489, 0.7965], ["O", "4g", 0.3556, 0.125, 0.4115], ["O", "4g", 0.3586, 0.1546, 0.8253], ["O", "4g", 0.3636, 0.3679, 0.5531]], "relaxed_in": "r²SCAN+U (U = 2.3 eV on Co)", "starting_structure": "a calculated one from the Materials Project"}, "ground_state": {"method": "r²SCAN+U", "program": "dft", "energy_above_hull_meV_per_atom": 29, "magnetic_order": "antiferromagnetic", "kind_of_order_is_decided_in_this_method": false}, "notes_on_the_results": {"notes": ["Those differ slightly, which adds to the error of any difference between the runs, and can by itself fail a check.", "The conductivity isn't settled, since the calculation of too many of the displaced supercells failed.", "The remaining notes are on the crystal's structure and ground state.", "The magnetic order is undecided, since the lowest states are too close to rank with confidence.", "The ground state's Fermi level lies about 0.2 eV above a gap of about 0.5 eV, with 2 electrons between them for every 44 atoms, and about 0.2 eV below a gap of about 2.3 eV, with 2 holes between them for every 44 atoms. A functional without exact exchange, or a high symmetry, can spread out a carrier that the real crystal traps.", "The crystal comes out as a metal with its U, which suits insulators: a U favours moments, and an order of charges or orbitals that would open a gap can be missed."]}, "run_times": {"this_calculation": ["Drawing of randomly displaced supercells: 5 s on 4 vCPUs (AMD EPYC).", "r²SCAN+U single point, 57 runs (spin-polarised): from 2.7 min (132 atoms, 12 k-points) to 78 min (176 atoms, 12 k-points) on 16 vCPUs, summing to 20 h.", "r²SCAN+U single point, 7 runs (spin-polarised): from 5.0 min (176 atoms, 12 k-points) to 40 min (220 atoms, 30 k-points) on 32 vCPUs (AMD EPYC), summing to 1.8 h.", "r²SCAN+U single point, with its SCF unconverged, 14 runs (spin-polarised): from 38 min (176 atoms, 12 k-points) to 5.1 h (220 atoms, 12 k-points) on 32 vCPUs, summing to 32 h.", "r²SCAN+U single point, with its SCF unconverged, 3 runs (spin-polarised): from 24 min (132 atoms, 10 k-points) to 2.4 h (220 atoms, 6 k-points) on 16 vCPUs (AMD EPYC), summing to 3.4 h.", "r²SCAN+U single point, out of memory, 7 runs (spin-polarised): from 11 s (176 atoms, 12 k-points) to 35 s (220 atoms, 2×2×2 k-mesh) on 32 vCPUs, summing to 3.1 min.", "r²SCAN+U single point, 2 runs (spin-polarised): 52 min (132 atoms, 12 k-points) and 2.6 h (220 atoms, 6 k-points) on 32 vCPUs (Intel Xeon).", "r²SCAN+U single point, unfinished (132 atoms, 10 k-points, spin-polarised): 5.0 h on 32 vCPUs (AMD EPYC).", "Together these used 1728 vCPU-hours."]}}